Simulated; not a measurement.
{"formula": "Cs4Rb2SbAs", "space_group": "P-6m2", "property": "electric field gradients and quadrupole couplings", "method": {"name": "r²SCAN+rVV10", "program": "dft", "known_error": "In our tests on 74 crystals, 83 quadrupole couplings of various elements lay typically 10% from the measured ones, and within 25% four times in five, though small ones can be far off."}, "notes": ["The gradients are for atoms at rest. Vzz is the tensor's principal value of largest size. A coupling is the size of eQVzz/h, for the isotope's tabulated quadrupole moment Q (Stone, IAEA, INDC(NDS)-0833, 2021). A site's number counts its element's sites in the structure's order.", "Spin–orbit coupling is left out, which can move the gradients at and beside Sb. In our tests it moved some heavy elements' by next to nothing, and Bi's in Bi₂Se₃ by over half."], "caution": "The crystal's structure or ground state is in some doubt; see the notes after the results.", "values": {"sites": {"Cs1": {"Vzz_1e21_V_per_m2": -4.99, "asymmetry": 0.0, "isotope": "133Cs", "quadrupole_coupling_size_MHz": 0.414, "highest_NQR_line_MHz": 0.089}, "Cs2": {"Vzz_1e21_V_per_m2": -6.0, "asymmetry": 0.0, "isotope": "133Cs", "quadrupole_coupling_size_MHz": 0.498, "highest_NQR_line_MHz": 0.107}, "Rb1": {"Vzz_1e21_V_per_m2": 9.73, "asymmetry": 0.0, "isotope": "87Rb", "quadrupole_coupling_size_MHz": 31.4, "highest_NQR_line_MHz": 15.7}, "Rb2": {"Vzz_1e21_V_per_m2": 8.86, "asymmetry": 0.0, "isotope": "87Rb", "quadrupole_coupling_size_MHz": 28.6, "highest_NQR_line_MHz": 14.3}, "Sb": {"Vzz_1e21_V_per_m2": 2.56, "asymmetry": 0.0, "isotope": "121Sb", "quadrupole_coupling_size_MHz": 33.6, "highest_NQR_line_MHz": 10.1}, "As": {"Vzz_1e21_V_per_m2": -0.9, "asymmetry": 0.0, "Vzz_axis": "along c (towards a neighbouring Cs)", "isotope": "75As", "quadrupole_coupling_size_MHz": 6.73, "highest_NQR_line_MHz": 3.37}}}, "structure": {"cell": {"a": 6.219, "c": 11.519}, "sites": [["Cs", "2g", 0, 0, 0.3376], ["Cs", "2h", "1/3", "2/3", 0.1718], ["Rb", "1e", "2/3", "1/3", 0], ["Rb", "1f", "2/3", "1/3", 0.5], ["Sb", "1a", 0, 0, 0], ["As", "1d", "1/3", "2/3", 0.5]], "relaxed_in": "r²SCAN+rVV10", "starting_structure": "a calculated one from the Open Quantum Materials Database"}, "ground_state": {"method": "r²SCAN+rVV10", "program": "dft", "energy_above_hull_meV_per_atom": 16, "magnetic_order": "none"}, "notes_on_the_results": {"notes": ["By Löwdin's projections, As's p orbital along the axis of Vzz holds 1.37 electrons, and the two across it 1.40 each on average. These counts move charge from anions to cations, so they compare only between sites with like neighbours, and to about 0.03 electron. In our tests an imbalance of under 0.2 electron followed the gradient poorly.", "The remaining notes are on the crystal's structure and ground state.", "In r²SCAN+rVV10, a gap as narrow as this crystal's is often half the real one, or less."]}, "run_times": {"this_property": ["r²SCAN+rVV10 single point with electric field gradients (8 atoms, 144 k-points): 17 s on 4 vCPUs (AMD EPYC).", "r²SCAN+rVV10 single point (8 atoms, 144 k-points): 40 s on 4 vCPUs (Intel Xeon).", "Together these used 3.8 vCPU-minutes."]}}